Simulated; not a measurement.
{"formula": "Ba2NiF6", "space_group": "P-3m1", "property": "band gap", "method": {"name": "HSE06, without phonons or spin–orbit coupling", "program": "dft", "known_error": "In our tests on 44 magnetic insulators of 3d metals, HSE06 missed the measured gap, mostly an edge of absorption, by 0.7 eV on average, and was usually too wide."}, "notes": ["Whether the gap is direct is judged in the zone of the magnetic cell, which is twice as large as the crystal's primitive cell and folds its bands.", "Excitations within a partly filled d shell can absorb light far below this gap.", "The remaining notes are on the crystal's structure and ground state.", "r²SCAN+U can choose the wrong magnetic order, or give one to a crystal that really has none."], "caution": "The crystal's structure or ground state is in some doubt; see the notes after the results.", "values": {"band_gap_eV": 6.6, "gap_type": "direct", "least_direct_gap_eV": 6.6, "sizes_of_the_largest_moments_within_atomic_spheres_μB": {"Ni": 1.75}}, "measured": ["Measured on Ba2NiF6 (tetragonal, I4/mmm): ordered moment 1.9 μB (for Ni, 4.2 K)."], "structure": {"cell": {"a": 5.745, "c": 4.515}, "sites": [["Ba", "2d", "1/3", "2/3", 0.2678], ["Ni", "1a", 0, 0, 0], ["F", "6i", 0.1715, 0.8285, 0.7665]], "relaxed_in": "r²SCAN+U (U = 2.4 eV on Ni)", "starting_structure": "a calculated one from the Alexandria database"}, "ground_state": {"method": "r²SCAN+U", "program": "dft", "energy_above_hull_meV_per_atom": 0, "band_gap_eV": 5.46, "magnetic_order": "antiferromagnetic", "kind_of_order_is_decided_in_this_method": false}, "notes_on_the_results": {"notes": ["The remaining notes are on the crystal's structure and ground state.", "The magnetic order is undecided, since the lowest states are too close to rank with confidence.", "The gap depends on the order: in r²SCAN+U and on the same k-points, another state, with a net moment of 2.0 μB per formula unit, has a gap that is 0.09 eV narrower."]}, "run_times": {"this_property": ["HSE06 single point with band energies (18 atoms, 24 k-points, bands at 4 k-points, spin-polarised): 33 s on 16 vCPUs (AMD EPYC)."]}}